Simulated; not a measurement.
{"formula": "SrPt2Ge2", "space_group": "I4/mmm", "property": "relaxed structure and formation energy", "method": {"name": "r²SCAN", "program": "our DFT code", "known_error": "On alloys and other crystals with few anions or none in our tests, it missed measured formation enthalpies by 0.05 eV per atom and volumes by 1.5% on average. Its competing phases and elements may have used one too. Put on one zero, their energies agreed within 0.13 meV per atom in nine of ten, but about one magnetic run in fifty ended in another state."}, "notes": ["A learned potential took the relaxation's first steps, and DFT finished it. No distortion of lower symmetry was looked for, except any that an order of spins or orbitals brings, so the crystal may be unstable against one.", "The values with spin–orbit coupling rest on a further run, with no atom moved. All the others leave it out. In our tests on six compounds, our DFT code and VASP differed by 0.01 eV per atom on average in the coupling's effect on the formation energy.", "The hull is built from a list of measured and predicted phases of these elements, in the same method. Most of those were relaxed by a learned potential and then loosely by DFT, which in a few left the potential's cell as it was.", "In our tests the cohesive energies of 22 transition metals missed by 0.4 eV per atom on average, and a compound carries its elements' errors in proportion.", "The states at the Fermi level are averaged over about 0.1 eV.", "A label such as Sr1 counts that element's sites, in the structure's order.", "The formation energy is relative to fcc Sr (ferromagnetic in r²SCAN, unlike the real metal; the moments lower it by about 8 meV per atom), fcc Pt and diamond Ge."], "values": {"formation_energy_eV_per_atom": -0.824, "energy_above_hull_meV_per_atom": 33, "cohesive_energy_eV_per_atom": 5.01, "band_gap_eV": 0.0, "states_at_fermi_level_per_eV_per_atom": 0.47, "unenhanced_sommerfeld_coefficient_mJ_per_K2_per_mol_of_atoms": 1.1, "density_g_per_cm3": 10.41, "volume_Å3_per_atom": 19.88, "magnetic_order": "none", "formation_energy_with_spin_orbit_eV_per_atom": -0.802, "band_gap_with_spin_orbit_eV": 0.0, "states_at_fermi_level_with_spin_orbit_per_eV_per_atom": 0.48, "dimensions_of_bonding": 3, "is_polar": false, "nearest_neighbours_Å": {"Pt–Ge": 2.51, "Sr–Ge": 3.35, "Sr–Pt": 3.37}, "neighbours": {"Sr1": "8 Pt at 3.40 Å and 8 Ge at 3.41 Å [2 more Ge at 3.90 Å]", "Sr2": "8 Ge (4 at 3.35 and 4 at 3.36 Å) and 8 Pt (4 at 3.37 and 4 at 3.39 Å) [1 more Ge at 3.78 Å]", "Pt1": "5 Ge (4 at 2.53 and 1 at 2.55 Å) and 4 Sr at 3.37 Å", "Pt2": "4 Ge (2 at 2.51 and 2 at 2.56 Å), 4 Pt at 3.11 Å and 4 Sr (2 at 3.39 and 2 at 3.40 Å)", "Ge1": "4 Pt at 2.53 Å, 4 Ge at 3.11 Å and 4 Sr at 3.35 Å", "Ge2": "5 Pt (1 at 2.55 and 4 at 2.56 Å) and 4 Sr at 3.36 Å [1 more Sr at 3.90 Å]", "Ge3": "4 Pt at 2.51 Å, 1 Ge at 2.78 Å and 4 Sr at 3.41 Å [1 more Sr at 3.78 Å]"}, "lowest_mixture_of_other_formulas": [{"formula": "Sr2Pt3Ge5", "space_group": "Ibam", "share_of_atoms": 0.5, "formation_energy_eV_per_atom": -0.756, "structure_is_from": "Alexandria"}, {"formula": "Sr2Pt5Ge3", "space_group": "Ibam", "share_of_atoms": 0.5, "formation_energy_eV_per_atom": -0.825, "structure_is_from": "Alexandria"}], "energy_above_that_mixture_meV_per_atom": -34}, "structure": {"cell": {"a": 4.403, "c": 30.758}, "sites": [["Sr", "2a", 0, 0, 0], ["Sr", "4e", 0, 0, 0.3319], ["Pt", "4e", 0, 0, 0.2097], ["Pt", "8g", 0, 0.5, 0.0844], ["Ge", "4d", 0, 0.5, 0.25], ["Ge", "4e", 0, 0, 0.1268], ["Ge", "4e", 0, 0, 0.4548]], "relaxed_in": "r²SCAN", "before_relaxation": {"source": "a calculated one from the Materials Cloud three-dimensional crystals database, as copied in the data set Massive Atomic Diversity", "space_group": "I4/mmm", "cell": {"a": 4.355, "c": 30.617}, "sites": [["Sr", "2a", 0, 0, 0], ["Sr", "4e", 0, 0, 0.3321], ["Pt", "4e", 0, 0, 0.209], ["Pt", "8g", 0, 0.5, 0.0842], ["Ge", "4d", 0, 0.5, 0.25], ["Ge", "4e", 0, 0, 0.1271], ["Ge", "4e", 0, 0, 0.456]]}}, "notes_on_the_results": {"notes": ["The crystal lies 33 meV per atom above another structure of this formula, one built by analogy with a form of CaPt₂Ge₂, in space group P2_1/c. That structure has a formation energy of −0.858 eV per atom and 19.7 Å³ per atom, and is listed with 20 atoms in its primitive cell. On its own mesh of k-points, that structure's gap is zero in r²SCAN.", "No lower state came from starting with parallel or opposed spins."]}, "run_times": {"relaxation_and_ground_state": ["Our DFT code, r²SCAN single point, 8 runs (15 atoms): from 12 s (49 k-points, spin-polarised) to 41 s (128 k-points, spin-polarised, light settings) on 4 vCPUs, summing to 3.2 min.", "Our DFT code, r²SCAN single point, 3 runs (spin-polarised, light settings): from 7 s (15 atoms, 128 k-points) to 21 s (30 atoms, 64 k-points) on 16 vCPUs, summing to 45 s.", "Our DFT code, r²SCAN relaxation (15 atoms, 144 k-points, 5 steps): 25 s on 4 vCPUs (AMD EPYC).", "Our DFT code, r²SCAN single point with band energies (15 atoms, 243 k-points, bands at 91 k-points): 17 s on 16 vCPUs (Intel Xeon).", "Our DFT code, r²SCAN single point with density of states (15 atoms, 81 k-points, 648-point k-mesh for the density of states): 19 s on 4 vCPUs (AMD EPYC 9R45).", "Our DFT code, r²SCAN+SOC single point with density of states (15 atoms, 81 k-points, 648-point k-mesh for the density of states): 4 s on one H100 GPU.", "Together these used 32 vCPU-minutes and 4 s of an H100."]}}